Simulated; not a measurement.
{"material": "amorphous As₁₃Ge₁₂Ga₁₀Te₆₅", "family": "selector and phase-change alloys", "design": {"base": "Te", "second": "Ge", "second_percent": 12, "third": "Ga", "third_percent": 10, "fourth": "As", "fourth_percent": 13}, "nominal_atomic_percent": {"As": 13.0, "Ga": 10.0, "Ge": 12.0, "Te": 65.0}, "method": "One cell of this glass, which learned potentials quenched from the melt and DFT then relaxed. One cell's values scatter about the glass's. The melts were cooled under a load, which was chosen to bring six trial glasses near their measured densities. So fast a quench leaves more disorder than a real glass has, and the composition may really crystallise or unmix. VASP then calculated the cells in r²SCAN+rVV10 at one k-point, without spin. A cell counts as relaxed if no force is over 0.15 eV/Å. A learned potential proposes how the ions follow a strain or a field, and directions in which it slides are pinned. That can leave one cell's modulus a fifth too high. The moduli are Voigt's averages, an upper bound. Neighbours are counted within 0.4 Å of the sum of their covalent radii but not across four-membered rings, and their means are over the atoms. The mean bond length averages each kind of bond's median. The formation energy is from the elements' crystals and molecules, whose runs had their own cutoff and k-meshes, with no correction. The electrons' responses are plain r²SCAN's. The spectrum is of independent electrons on a finer mesh, with the empty bands raised by HSE06's shift. Tauc's line is fitted where α is 100,000 to 400,000 per cm. The index is at 1550 nm, from that spectrum alone. The index leaves out the defects' absorption, below the Tauc gap or under 0.25 eV in r²SCAN. A nearly gapless cell's index can be a fifth from the others'.", "check_against_measurements": {"summary": "Against measurements on chalcogenide films and glasses, this method's mean error, and its root-mean-square error in a change, were: density 3% low and 4% (32 cases, and 1 with no value); Young's modulus 14% low and 20% (32 cases); index 7% high and 11% (18 cases); dielectric constant κ 4% high and 24% (8 cases, and 2 with no value); Tauc gap 22% low and 29% (27 cases). Over amorphous materials of all sorts, they were 1% high and 2% for 50 bond lengths, and 1% high and 13% for 53 coordination numbers. Between like materials the Tauc gap did no better than predicting no change. There were too few cases to judge dielectric constant κ. No formation energy or thermal conductivity was compared.", "properties": {"density": {"bar": "met", "least_change_taken_as_resolved": "10%"}, "Young's modulus": {"bar": "missed, with an error in a change of 20%, against a bar of 13% and 44% for predicting no change", "least_change_taken_as_resolved": "22%"}, "refractive index": {"bar": "missed, with an error in a change of 11%, against a bar of 3.5% and 22% for predicting no change", "least_change_taken_as_resolved": "13%"}, "mean bond length": {"bar": "missed, with an error in a change of 2.7% among films, against a bar of 2% and 22% for predicting no change", "least_change_taken_as_resolved": "4%"}, "mean coordination number": {"bar": "missed, with an error in a change of 13% (15% among films), against a bar of 10% and 69% for predicting no change", "least_change_taken_as_resolved": "17%"}}, "failed": {"Tauc gap, between like materials": "an error in a change of 29%, against a bar of 9% and 24% for predicting no change"}}, "atoms_in_the_cell": {"As": 12, "Ga": 10, "Ge": 12, "Te": 64}, "density_g_per_cm3": 5.294, "youngs_modulus_gpa": 17.605, "mean_coordination": 2.714, "mean_bond_length_angstrom": 2.665, "formation_energy_ev_per_atom": -0.002, "refractive_index": 4.025, "tauc_gap_ev": 0.547, "bulk_modulus_gpa": 13.408, "shear_modulus_gpa": 6.871, "hse06_gap_between_levels_at_gamma_ev": 0.518, "failures": ["It gave no response to a field. Its ε∞ was very uneven or far too large, as a level in the gap can make it, and is left out."], "structure_from_the_learned_potential": {"cubic_cell_side_angstrom": 14.901, "positions_angstrom": {"As": [[9.656, 12.99, 4.172], [14.74, 10.479, 14.711], [9.172, 13.943, 11.298], [4.825, 8.697, 2.117], [6.648, 0.191, 8.617], [10.973, 10.959, 4.662], [3.171, 13.179, 8.717], [11.191, 1.044, 6.599], [6.236, 12.938, 1.422], [11.343, 9.531, 8.282], [5.766, 6.876, 0.706], [8.165, 12.797, 14.701]], "Ga": [[2.145, 2.335, 1.085], [13.203, 3.973, 7.399], [0.193, 10.74, 8.787], [14.407, 1.459, 13.606], [1.986, 6.529, 10.436], [11.478, 11.345, 0.948], [0.088, 2.955, 10.267], [5.821, 11.787, 5.212], [3.264, 9.228, 14.094], [6.377, 10.852, 11.565]], "Ge": [[9.221, 4.871, 0.646], [9.033, 13.481, 6.496], [6.461, 4.246, 7.663], [12.024, 11.397, 6.842], [13.265, 3.204, 3.592], [9.626, 5.339, 11.964], [4.914, 0.693, 6.813], [12.481, 7.661, 7.175], [5.845, 7.281, 9.827], [10.685, 8.278, 14.283], [0.036, 7.661, 6.58], [13.391, 8.993, 3.061]], "Te": [[1.419, 1.219, 11.761], [5.096, 7.609, 4.486], [1.304, 9.478, 12.361], [5.803, 9.862, 13.99], [12.354, 5.837, 9.026], [12.117, 2.589, 1.311], [2.364, 11.329, 0.556], [2.406, 0.506, 7.517], [0.553, 5.036, 6.235], [9.443, 2.719, 2.152], [5.313, 3.019, 5.678], [9.438, 2.613, 10.184], [8.936, 11.29, 11.422], [10.333, 13.669, 0.965], [4.567, 14.614, 10.475], [7.95, 0.148, 13.37], [11.14, 7.267, 4.948], [1.74, 8.471, 8.448], [5.232, 9.768, 9.502], [0.121, 1.366, 4.258], [7.74, 4.213, 13.537], [13.693, 11.61, 2.356], [14.325, 5.597, 3.585], [8.517, 6.733, 9.695], [3.025, 7.136, 0.83], [14.538, 11.571, 6.377], [14.452, 8.046, 0.75], [5.966, 4.986, 2.569], [8.655, 7.904, 12.755], [1.19, 12.631, 10.282], [8.261, 6.603, 2.406], [6.672, 0.173, 2.898], [10.986, 13.364, 8.244], [8.711, 5.395, 7.183], [7.107, 12.091, 7.493], [12.007, 1.676, 12.522], [2.278, 14.756, 0.356], [3.229, 3.426, 12.254], [4.597, 14.125, 4.54], [4.378, 2.917, 14.72], [0.957, 8.535, 4.234], [1.956, 4.316, 9.039], [13.07, 9.917, 10.159], [0.048, 3.551, 0.185], [9.842, 9.361, 1.592], [4.827, 12.672, 12.522], [7.144, 11.051, 3.07], [12.013, 10.408, 13.443], [0.27, 6.751, 12.372], [4.321, 6.535, 11.817], [11.593, 5.853, 14.898], [8.492, 1.135, 6.345], [2.403, 2.767, 3.637], [13.778, 1.653, 8.384], [6.744, 2.693, 9.89], [11.769, 14.632, 4.38], [14.513, 14.126, 0.027], [11.726, 13.796, 12.006], [2.592, 10.947, 3.305], [9.229, 9.206, 5.576], [11.417, 3.593, 5.457], [4.137, 9.905, 5.88], [4.787, 6.22, 7.728], [13.365, 4.349, 11.729]]}}, "structure_relaxed_by_dft": {"cubic_cell_side_angstrom": 14.941, "positions_angstrom": {"As": [[9.728, 12.91, 4.043], [14.821, 10.206, 14.698], [9.173, 14.114, 11.148], [4.871, 8.825, 2.176], [6.596, 0.159, 8.548], [11.036, 10.886, 4.634], [3.131, 13.154, 8.649], [11.154, 0.933, 6.641], [6.457, 13.248, 1.276], [11.345, 9.497, 8.293], [5.696, 6.983, 0.732], [8.403, 13.006, 14.633]], "Ga": [[2.048, 2.401, 1.191], [13.164, 3.834, 7.469], [0.244, 10.701, 8.884], [14.316, 1.406, 13.689], [1.998, 6.554, 10.488], [11.677, 11.436, 0.914], [0.157, 2.913, 10.313], [5.782, 11.885, 4.932], [3.337, 9.492, 14.267], [6.458, 10.984, 11.533]], "Ge": [[9.154, 4.723, 0.699], [8.924, 13.36, 6.325], [6.473, 4.271, 7.69], [12.055, 11.35, 6.837], [13.288, 3.12, 3.699], [9.576, 5.406, 12.152], [4.889, 0.741, 6.715], [12.545, 7.623, 7.285], [5.792, 7.371, 9.888], [11.105, 8.176, 14.347], [0.045, 7.497, 6.847], [13.249, 8.96, 3.078]], "Te": [[1.401, 1.229, 11.939], [4.978, 7.735, 4.514], [1.389, 9.654, 12.538], [5.914, 9.93, 13.922], [12.108, 5.696, 9.036], [12.107, 2.615, 1.379], [3.18, 11.677, 0.825], [2.378, 0.451, 7.395], [0.519, 4.861, 6.408], [9.337, 2.529, 2.135], [5.37, 3.078, 5.638], [9.475, 2.602, 10.147], [9.039, 11.447, 11.431], [10.636, 13.791, 0.819], [4.471, 14.673, 10.359], [8.161, 0.313, 13.328], [11.463, 7.216, 4.925], [1.903, 8.469, 8.485], [5.178, 9.867, 9.544], [0.016, 1.16, 4.249], [7.571, 4.337, 13.603], [13.699, 11.642, 2.63], [14.359, 5.516, 3.763], [8.466, 6.825, 9.892], [3.026, 7.301, 0.851], [14.563, 11.854, 6.636], [14.372, 7.828, 0.82], [5.947, 5.163, 2.642], [8.852, 7.936, 13.024], [1.291, 12.596, 10.351], [8.389, 6.46, 2.541], [6.971, 0.344, 2.87], [10.799, 13.272, 8.136], [8.771, 5.423, 7.362], [7.036, 11.888, 7.24], [11.895, 1.731, 12.648], [2.215, 14.878, 0.39], [3.227, 3.44, 12.394], [4.726, 14.295, 4.387], [4.323, 2.909, 14.881], [0.655, 8.48, 4.562], [2.025, 4.294, 9.127], [13.143, 9.712, 10.146], [14.874, 3.564, 0.172], [10.237, 9.345, 1.592], [4.942, 12.86, 12.476], [7.232, 11.217, 2.836], [12.485, 10.541, 13.493], [0.093, 6.786, 12.255], [4.311, 6.549, 11.881], [11.638, 5.566, 0.131], [8.51, 1.043, 6.3], [2.269, 2.691, 3.774], [13.639, 1.595, 8.636], [6.799, 2.572, 9.857], [11.738, 14.699, 4.336], [14.532, 14.104, 0.059], [11.792, 14.09, 11.686], [1.821, 11.245, 3.108], [9.355, 9.054, 5.545], [11.384, 3.47, 5.518], [3.765, 10.253, 5.305], [4.788, 6.254, 7.78], [13.455, 4.516, 11.632]]}}, "run_times": ["melt and quench on a learned NEP in LAMMPS, and an anneal on PET-MAD-S 1.6, 6 runs (98 to 102 atoms): 662 to 823 s each on 4 vCPUs (Intel Xeon).", "r²SCAN+rVV10 relaxation in VASP, 6 runs (98 to 102 atoms): 875 to 1,928 s each on 16 vCPUs (AMD EPYC, Intel Xeon).", "r²SCAN response to a field in VASP, 2 runs (98 to 102 atoms): 2,224 to 3,153 s each on 16 vCPUs (AMD EPYC, Intel Xeon).", "r²SCAN+rVV10 force constants in VASP (98 atoms): 675 s on 16 vCPUs (Intel Xeon).", "r²SCAN+rVV10 elastic constants in VASP, 6 runs (98 to 102 atoms): 753 to 2,845 s each on 16 vCPUs (AMD EPYC).", "HSE06 levels in VASP, 4 runs (98 to 102 atoms): 171 to 313 s each on 16 vCPUs (AMD EPYC, Intel Xeon).", "r²SCAN optical spectrum in VASP, 4 runs (98 to 102 atoms): 541 to 770 s each on 16 vCPUs (AMD EPYC, Intel Xeon).", "r²SCAN response to a field in VASP, with no result, 2 runs: 56 to 137 s each on 16 vCPUs (AMD EPYC, Intel Xeon)."]}